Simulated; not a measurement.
{"series": "Al(CH3O)(CH3)2* → Al(CH3)2* + CH3O*, on the clean faces of conductors", "what_changes": "the face", "about": "These values are gathered from the members' own records, and the series may have further members that aren't given here. A pair of members is compared in the methods that have both. The methods disagree on it if two put it in opposite orders, each by more than any stated margin, and it's otherwise too close to tell if one is within that margin. Signs are counted likewise. A percentage is null where the mean size is within the margin. Agreement between methods doesn't show that they're right.", "quantities": [{"quantity": "the reaction's energy, in eV", "methods_and_checks": ["Plane-wave PAW DFT. rev-vdW-DF2 made the structures and vibrations, from starts that learned potentials proposed, and r²SCAN+rVV10, optB88-vdW and RPBE are single points on those structures. optB88-vdW is close kin to rev-vdW-DF2, so their agreement shows little, and RPBE has no dispersion, so it binds large fragments too weakly. A star marks what is adsorbed. Each fragment is alone in its cell on a clean face, where a film that grows is crowded and rough. Energies are electronic, with no zero-point energy unless they say so. Against 9 binding energies of H, O and small molecules on Ru, Rh and Ir, derived from measurements, the mean absolute error was 0.33 eV (29% of the mean size) in rev-vdW-DF2, 0.49 (43%) in r²SCAN+rVV10, 0.33 (29%) in optB88-vdW and 0.29 (25%) in RPBE. In rev-vdW-DF2, all of them were too strong. RPBE's error is mostly that of NH₃ and two alkanes, which it binds too weakly or not at all. In rev-vdW-DF2, 7 differences between them of over 0.2 eV (0.61 on average) were 25% off, and 100% had the right sign. So rev-vdW-DF2 missed our pass mark (0.2 eV and 25%, with differences under 50% off and 85% right in sign). Trends between faces are barely tested. No measured case had a halogen, a precursor or a large ligand, or was on Mo or a compound. In all 26 whole reactions that were checked against tabulated enthalpies (of metal halides, carbonyls and RuO₄), all four methods put the way from the gaseous precursor to the film too far uphill, by a mean 1.6 to 1.9 eV a molecule (47% to 57% of the mean size). Their spread doesn't show this error, and how it's shared among the steps is unknown."], "members": [{"member": "Al₃Ta(110)", "rev-vdW-DF2": 0.58, "r²SCAN+rVV10": 0.7, "optB88-vdW": 0.58, "RPBE": 0.5}, {"member": "D0₂₃-ZrAl₃(110)", "rev-vdW-DF2": 0.17, "r²SCAN+rVV10": 0.18, "optB88-vdW": 0.22, "RPBE": 0.09}]}, {"quantity": "the barrier, as the rise from the reactants to the highest of them, the top and the products, in eV"}]}